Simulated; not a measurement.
{"formula": "C10H18CuN6S2", "space_group": "P-1", "property": "band gap", "method": {"name": "HSE06, without phonons or spin–orbit coupling", "program": "dft", "known_error": "In our tests on 44 magnetic insulators of 3d metals, HSE06 missed the measured gap, mostly an edge of absorption, by 0.7 eV on average, and was usually too wide."}, "notes": ["Coordinates of k are in the reciprocal axes of the conventional cell.", "The remaining notes are on the crystal's structure and ground state.", "r²SCAN+rVV10 can choose the wrong magnetic order, or give one to a crystal that really has none."], "caution": "The crystal's structure or ground state is in some doubt; see the notes after the results.", "structure": {"cell": {"a": 7.214, "b": 8.339, "c": 11.681, "alpha": 103.61, "beta": 98.27, "gamma": 88.81}, "sites": [["Cu", "2i", 0.2179, 0.4231, 0.1152], ["C", "2i", -0.0034, 0.9971, 0.7307], ["C", "2i", 0.1143, 0.216, 0.6476], ["C", "2i", 0.1332, 0.2583, 0.8602], ["C", "2i", 0.2657, 0.549, 0.5644], ["C", "2i", 0.3071, 0.5938, 0.3688], ["C", "2i", 0.3069, 0.6497, 0.9923], ["C", "2i", 0.318, 0.7355, 0.8956], ["C", "2i", 0.3542, 0.7319, 0.118], ["C", "2i", 0.3966, 0.8113, 0.5446], ["C", "2i", 0.4365, 0.901, 0.1553], ["N", "2i", 0.0838, 0.1581, 0.7517], ["N", "2i", 0.1997, 0.4063, 0.8618], ["N", "2i", 0.2507, 0.4969, 0.9727], ["N", "2i", 0.3183, 0.6448, 0.1916], ["N", "2i", 0.3327, 0.6433, 0.4886], ["N", "2i", 0.3511, 0.7031, 0.3103], ["H", "2i", 0.0153, 0.0336, 0.1851], ["H", "2i", 0.0484, 0.128, 0.5685], ["H", "2i", 0.053, 0.3373, 0.6508], ["H", "2i", 0.0804, 0.9027, 0.6802], ["H", "2i", 0.1435, 0.0033, 0.3201], ["H", "2i", 0.1277, 0.5909, 0.5875], ["H", "2i", 0.255, 0.4195, 0.5185], ["H", "2i", 0.2644, 0.2264, 0.6442], ["H", "2i", 0.2125, 0.683, 0.82], ["H", "2i", 0.295, 0.8673, 0.9263], ["H", "2i", 0.2931, 0.9014, 0.5226], ["H", "2i", 0.3338, 0.992, 0.1338], ["H", "2i", 0.3647, 0.563, 0.646], ["H", "2i", 0.4215, 0.8233, 0.6403], ["H", "2i", 0.4462, 0.0906, 0.8928], ["H", "2i", 0.456, 0.7193, 0.8653], ["H", "2i", 0.4838, 0.9312, 0.2506], ["H", "2i", 0.4732, 0.1621, 0.4851], ["S", "2i", 0.1112, 0.1879, 0.9883], ["S", "2i", 0.2216, 0.3924, 0.3005]], "relaxed_in": "r²SCAN+rVV10", "starting_structure": "a measured one from the Crystallography Open Database"}, "values": {"band_gap_eV": 2.22, "gap_type": "direct", "valence_top_at": "zone-boundary point k = (0, 0.5, 0)", "conduction_bottom_at": "zone-boundary point k = (0, 0.5, 0)", "least_direct_gap_eV": 2.22, "sizes_of_the_largest_moments_within_atomic_spheres_μB": {"Cu": 0.58}}, "ground_state": {"method": "r²SCAN+rVV10", "program": "dft", "energy_above_hull_meV_per_atom": 211, "band_gap_eV": 1.15, "magnetic_order": "ferromagnetic", "kind_of_order_is_decided_in_this_method": false}, "notes_on_the_results": {"notes": ["Both edges belong to the minority spin.", "The remaining notes are on the crystal's structure and ground state.", "Its volume ends 6% smaller than in the measured structure from which it began. The calculation leaves out thermal and zero-point expansion.", "The magnetic order is undecided, since the lowest states are too close to rank with confidence."]}, "run_times": {"this_property": ["HSE06 single point with band energies (74 atoms, 12 k-points, bands at 6 k-points, spin-polarised): 2.4 min on 32 vCPUs (Intel Xeon)."]}}